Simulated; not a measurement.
{"formula": "ZrVCo", "space_group": "Amm2", "property": "orbital make-up of the electronic states", "method": {"name": "r²SCAN, with Löwdin's projections of the states", "program": "our DFT code", "known_error": "In our tests on 61 crystals, our DFT code and VASP agreed within 0.05 eV on a centre and 1 point on a share nine times in ten, but another choice of orbitals often changes a share by 10 to 60% of itself, and typically moves a centre by 0.1 eV, or by 0.3 for an early metal's d and 0.7 for a metal's p."}, "notes": ["Our DFT code projects the states on free atoms' orbitals, made orthogonal by Löwdin's method, and our own script averages over energy, so counts and shares are approximate.", "A shell's centre is the mean energy of the middle 80% of its filled states, over all its element's atoms, and its marks are the means around their 10% and 90% points. Its count includes its share of the bonds, so a formally empty shell has one too.", "Energies are from the Fermi level, and states are counted down to −12 eV, or −17 for Zr 4d and V 3d. A shell may have gaps between its marks, so its centre is a mean and needn't be a level. Weight in a distant band can pull a mark far out, and the centre too.", "Densities of states are of both spins, and are converged to about 5%, except beside narrow peaks and in dips. Those at the Fermi level are averaged over about 0.1 eV, so beside a steep edge they take in its tail.", "The rest of the states lies in shells that aren't named, such as most elements' outer s, or in no orbital, as between the atoms. Most metals' empty p shells aren't projected on, so their neighbours' counts and shares take in part of that weight.", "The remaining notes are on the crystal's structure and ground state.", "r²SCAN puts the magnetic metals Cr, Fe and Co too low in energy beside many of their compounds, so one that has been made can seem unstable, most of all where that element is among its competing phases.", "r²SCAN can give a metal moments that are too large, or that the real one lacks, and can choose the wrong order."], "values": {"filled_shells": {"Zr 4d": {"electrons_per_atom": 3.2, "centre_eV": -1.89, "lower_mark_eV": -3.9, "upper_mark_eV": -0.4}, "V 3d": {"electrons_per_atom": 4.0, "centre_eV": -1.49, "lower_mark_eV": -3.3, "upper_mark_eV": -0.4}, "Co 3d": {"electrons_per_atom": 7.8, "centre_eV": -2.29, "lower_mark_eV": -3.6, "upper_mark_eV": -0.9}}, "states_at_the_fermi_level_per_eV_per_atom": 0.83, "mean_states_per_eV_per_atom_in_ranges_from_the_fermi_level": {"−1.5 to 0 eV": 1.35, "−0.3 to 0 eV": 0.88, "0 to 0.3 eV": 0.94, "0 to 1.5 eV": 1.07}, "shares_at_the_fermi_level_percent": {"V 3d": 34, "Co 3d": 30, "Zr 4d": 25, "the rest": 11}, "states_at_the_fermi_level_per_eV_per_atom_of_its_element": {"Zr 4d": 0.62, "V 3d": 0.84, "Co 3d": 0.76}}, "structure": {"cell": {"a": 8.353, "b": 5.126, "c": 8.482}, "sites": [["Zr", "4c", 0.1969, 0, 0], ["Zr", "4c", 0.3175, 0, 0.3372], ["V", "2a", 0, 0, 0.496], ["V", "2b", 0.5, 0, 0.8155], ["V", "4d", 0, 0.2475, 0.2515], ["Co", "4c", 0.2522, 0, 0.6684], ["Co", "4e", 0.5, 0.2443, 0.0735]], "relaxed_in": "r²SCAN", "starting_structure": "a calculated one from the Materials Project"}, "ground_state": {"method": "r²SCAN", "program": "our DFT code", "energy_above_hull_meV_per_atom": 69, "magnetic_order": "antiferromagnetic"}, "notes_on_the_results": {"notes": ["Within 1.5 eV of the Fermi level the density of states, per eV and atom and averaged over about 0.1 eV, is highest (1.75) at −1.20 eV. Within 1.5 eV of the Fermi level it is lowest (0.81) at −0.05 eV.", "The remaining notes are on the crystal's structure and ground state.", "Another structure of this formula, one from the Materials Project in space group Amm2 too but with its atoms arranged differently, lies 7 meV per atom below the crystal."]}, "run_times": {"this_property": ["Our DFT code, r²SCAN single point with density of states (24 atoms, 7×7×7 k-mesh, 14×14×14 k-mesh for the density of states, spin-polarised): 17 min on 16 vCPUs (Intel Xeon)."]}}